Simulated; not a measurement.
{"formula": "InGa2Sb3", "space_group": "Cc", "property": "point defect", "of": {"defect": "Mg on Ga's site", "site": ["Ga", "4a", 0.4995, 0.246, 0.9993]}, "method": {"name": "r²SCAN+rVV10 supercell at one k-point, searched from several starting structures in PBEsol, corrected for its size, and set against HSE06's band edges", "program": "VASP 6.6.1, with our DFT code for the band edges and the permittivity, and pydefect 0.10.1 for the correction", "known_error": "Twenty-four acceptors' levels were 0.26 eV from measured ones on average, and mostly too deep; formation energies were 0.5 eV off for Schottky and Frenkel pairs, nearly all in halides, and a like calculation of neutral oxygen vacancies was 0.8 eV off."}, "notes": ["Only the nearest neighbours are listed, so longer bonds may be left out.", "The remaining notes are on the crystal's structure and ground state.", "The ground state's two gaps alone don't show whether spin–orbit coupling has inverted the bands.", "With spin–orbit coupling a gap in r²SCAN+rVV10 is usually too narrow, unless the bands are inverted, so it needn't be nearer the real one than the gap without."], "caution": "Some of these results are doubtful; see the notes after them.", "values": {"host_band_gap_eV": 0.64, "stable_charges": [0, -1], "transition_levels": [{"charges": "0/-1", "above_valence_band_eV": 0.01, "below_conduction_band_eV": 0.63, "kind": "shallow acceptor"}], "formation_energy_with_fermi_level_at_valence_band_top_eV": {"0": 0.65, "-1": 0.67}, "formation_energy_with_fermi_level_in_mid_gap_eV": 0.35, "growth_for_these_energies": {"favours_the_defect": "most", "chemical_potentials_from_elements_at_0_K_eV": {"Mg": -0.82, "Ga": -0.41}, "in_equilibrium_with": ["the phases into which the crystal would decompose, in its place", "elemental Sb", "solid GaSb from the Materials Project", "solid Mg₃Sb₂ from the Materials Project"]}}, "structure": {"cell": {"a": 7.64, "b": 13.249, "c": 7.629, "beta": 109.3}, "sites": [["In", "4a", 0, 0.0855, 0], ["Ga", "4a", 0.0002, 0.4168, -0.0002], ["Ga", "4a", 0.4995, 0.246, 0.9993], ["Sb", "4a", 0.3652, 0.4079, 0.1119], ["Sb", "4a", 0.3684, 0.2412, 0.6294], ["Sb", "4a", 0.3898, 0.0817, 0.1312]], "relaxed_in": "r²SCAN+rVV10", "starting_structure": "a calculated one from the Alexandria database"}, "ground_state": {"method": "r²SCAN+rVV10", "program": "our DFT code", "energy_above_hull_meV_per_atom": 7, "magnetic_order": "none"}, "notes_on_the_results": {"notes": ["Charges from +1 to −1 were calculated, in a supercell of 48 atoms whose images lie 11.7 Å apart. There, at one mean-value k-point, away from Γ, VASP relaxed nine defect structures with PBEsol, and then, with r²SCAN+rVV10, the best at each charge that the defect held. A relaxation stops, often at its first step in the second functional, once it is predicted to gain under 4 meV more in the first or 8 meV in the second, and that gain is counted. One that runs out of steps may have up to 50 meV left. The size correction (after Kumagai and Oba) uses a static permittivity of 14.4 to 15.1 by axis, from our DFT code's perturbation theory with r²SCAN. That functional gives this crystal a direct gap of only 0.32 eV, so the permittivity is a rough one, from a coarse k-mesh that avoids the points of high symmetry. Of two sites it is on the one that is lowest at a charge of −1, by 0.06 eV in PBEsol. Its other charges were started only there, and on another site its levels may differ.", "Aligned by the mean electrostatic potential, HSE06's valence-band top lies 0.14 eV below r²SCAN+rVV10's, and its conduction-band bottom 0.20 eV above r²SCAN+rVV10's, whose gap is 0.31 eV with the supercell's settings. These values leave out spin–orbit coupling, which narrows the ground state's gap by 0.22 eV. Unless it is said below, a deep level stays put while those edges move, so its depth changes by that edge's shift.", "The level (0/−1) is shallow: no deeper state of its hole was found by a search that began in PBEsol, and a hydrogen-like model with a calculated band mass of 0.24 free-electron masses binds it by roughly 0.015 eV.", "At a charge of −1, it has 4 Sb at 2.74 Å, where Ga had 4 Sb at 2.65 Å.", "These energies put the crystal 7 meV per atom above its competing phases of other formulas, which is within the functional's error, so it is taken as level with them, which narrows the chemical potentials' range or fixes them.", "The remaining notes are on the crystal's structure and ground state.", "In r²SCAN+rVV10, a gap as narrow as this crystal's is often half the real one, or less."]}, "run_times": {"this_property": ["Our DFT code, r²SCAN single point, 2 runs (12 atoms): 6 s (3×3×3 k-mesh) and 38 s (5×5×5 k-mesh) on 4 vCPUs.", "Our DFT code, r²SCAN single point with band energies, 4 runs (12 atoms, 4×4×4 k-mesh): from 13 s (bands at 4 k-points) to 68 s (bands at 94 k-points) on 4 vCPUs, summing to 1.9 min.", "Our DFT code, HSE06 single point with band energies (12 atoms, 36 k-points, bands at 1 k-point): 3.6 min on 16 vCPUs (Intel Xeon).", "Our DFT code, r²SCAN DFPT permittivity and Born charges with their ground state (12 atoms, 3×3×3 k-mesh): 8.5 min on 4 vCPUs (AMD EPYC 9R45).", "Our DFT code, r²SCAN DFPT Γ-point phonons with their ground state (12 atoms, 3×3×3 k-mesh): 3.0 min on one H100 GPU.", "pydefect, finite-size charge corrections, 8 runs: 2 to 3 s each on 4 vCPUs (AMD EPYC), summing to 18 s.", "Its runs, timed or not, include those on the perfect crystal, and any on an element, but not those behind its hull of competing phases."]}}